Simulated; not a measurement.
{"material": "amorphous La₀.₆Y₀.₄O₁.₅ on 4H-SiC", "family": "amorphous insulators on GaN and silicon carbide", "design": {"channel": "4H-SiC", "host": "La", "guest": "Y", "share": 0.4, "nitrogen": 0}, "what": "one periodic stack of partly crystallised La₀.₆Y₀.₄O₁.₅ and 4H-SiC(0001), with two interfaces", "formula": "La20Y14C120H24O63Si120", "method": "Quenched from the melt with the learned potential PET-MAD, and partly relaxed in r²SCAN with the channel's inner planes held. The barriers use this stack's line-up, HSE06 edges for the channel, and dielectric-dependent PBE0 edges for the vibrating glass. The channel is two mirrored halves, whose backs are capped with hydrogen and face each other across a gap.", "check_against_measurements": {"summary": "Barriers for holes were compared with 18 photoemission values from three groups, mostly of simple oxides on GaN. A change of insulator within one group's values was 0.63 eV off, against 1.03 eV for predicting no change, but among the metal oxides alone it was hardly better than predicting no change. Barriers for electrons failed the same check (1.6 eV off, no better than no change), and oxynitrides, the interface's own dipole and the other properties are unchecked.", "properties": {"barrier for holes": {"bar": "missed, with an error in a change of 0.63 eV, where 0.5 was allowed and predicting no change gives 1.03", "least_change_taken_as_resolved": "0.65 eV"}}, "failed": {"barrier for electrons": "an error in a change of 1.63 eV, against a bar of 0.50 and 1.60 for predicting no change"}}, "known_limit": "Against 12 measured cases on GaN and SiC, ten of this method's conduction edges were within about 0.8 eV, as often high as low. MgO's was about 3 eV too low, and that of an oxide of Al and Ti 1.5 eV too high. So a change in the barrier for electrons between insulators was no better than predicting none.", "caveats": ["By our own rule, a cell is partly crystallised if its cations' strongest Bragg peak is over half a perfect crystal's. Glassy ones have 0.15 to 0.4 of it, and some lie between.", "The hybrid's gaps of these glasses can miss those of real films by about 2 eV either way. Silica's is 9.9 eV against a measured 8.9 (Afanas'ev and Stesmans, 2000), and MgO's barriers on GaN are 2.3 eV for holes and 0.1 for electrons, against a measured 1.2 and 2.8 (Supardan and colleagues, 2019)."], "caution": "Some of these results are doubtful; see the notes after them.", "quench_ps": 13.8, "partly_crystallised": true, "strongest_bragg_peak_of_the_cations": 0.621, "barriers_ev": {"electrons": -0.513, "holes": 2.675}, "r2scan_gap_at_one_k_point_ev": 1.564, "largest_force_left_ev_angstrom": 0.105, "structure_from_learned_potential": {"lattice_angstrom": [[9.228, 5.328, 0.0], [-9.228, 5.328, 0.0], [0.0, 0.0, 46.047]], "sites_fractional": [["Si", 0.0029, 0.5029, 0.596], ["Si", 0.1677, 0.8426, 0.596], ["Si", 0.999, 0.0059, 0.5973], ["Si", 0.1684, 0.3381, 0.596], ["Si", 0.3372, 0.6702, 0.5969], ["Si", 0.3322, 0.1726, 0.5965], ["Si", 0.5056, 0.5022, 0.5945], ["Si", 0.6711, 0.8349, 0.5949], ["Si", 0.4984, 0.0036, 0.5954], ["Si", 0.6661, 0.3325, 0.5941], ["Si", 0.8344, 0.6638, 0.5956], ["Si", 0.8292, 0.1674, 0.5959], ["C", 0.1697, 0.6719, 0.5831], ["C", 0.3334, 0.0053, 0.5818], ["C", 0.1655, 0.1698, 0.5824], ["C", 0.336, 0.5039, 0.5823], ["C", 0.5017, 0.8359, 0.5827], ["C", 0.5003, 0.3341, 0.581], ["C", 0.6707, 0.6686, 0.5811], ["C", 0.8342, 0.0033, 0.5817], ["C", 0.6648, 0.1664, 0.5809], ["C", 0.8354, 0.4995, 0.5816], ["C", 0.9985, 0.8367, 0.5828], ["C", 0.0, 0.3353, 0.5824], ["Si", 0.1674, 0.6676, 0.5412], ["Si", 0.3333, 0.0012, 0.5408], ["Si", 0.1662, 0.1669, 0.5411], ["Si", 0.3335, 0.5008, 0.5409], ["Si", 0.5, 0.8336, 0.541], ["Si", 0.4996, 0.333, 0.5404], ["Si", 0.6677, 0.6671, 0.5404], ["Si", 0.8338, 0.0007, 0.5408], ["Si", 0.6662, 0.1662, 0.5403], ["Si", 0.8339, 0.5, 0.5405], ["Si", 0.9995, 0.8343, 0.5412], ["Si", 0.9999, 0.3336, 0.541], ["C", 0.1667, 0.5, 0.5269], ["C", 0.3333, 0.8333, 0.5269], ["C", 0.1667, 1.0, 0.5269], ["C", 0.3333, 0.3333, 0.5269], ["C", 0.5, 0.6667, 0.5269], ["C", 0.5, 0.1667, 0.5269], ["C", 0.6667, 0.5, 0.5269], ["C", 0.8333, 0.8333, 0.5269], ["C", 0.6667, 1.0, 0.5269], ["C", 0.8333, 0.3333, 0.5269], ["C", 0.0, 0.6667, 0.5269], ["C", 0.0, 0.1667, 0.5269], ["Si", 0.1667, 0.5, 0.4858], ["Si", 0.3333, 0.8333, 0.4858], ["Si", 0.1667, 1.0, 0.4858], ["Si", 0.3333, 0.3333, 0.4858], ["Si", 0.5, 0.6667, 0.4858], ["Si", 0.5, 0.1667, 0.4858], ["Si", 0.6667, 0.5, 0.4858], ["Si", 0.8333, 0.8333, 0.4858], ["Si", 0.6667, 1.0, 0.4858], ["Si", 0.8333, 0.3333, 0.4858], ["Si", 0.0, 0.6667, 0.4858], ["Si", 0.0, 0.1667, 0.4858], ["C", 0.1667, 0.6667, 0.4721], ["C", 0.3333, 0.0, 0.4721], ["C", 0.1667, 0.1667, 0.4721], ["C", 0.3333, 0.5, 0.4721], ["C", 0.5, 0.8333, 0.4721], ["C", 0.5, 0.3333, 0.4721], ["C", 0.6667, 0.6667, 0.4721], ["C", 0.8333, 0.0, 0.4721], ["C", 0.6667, 0.1667, 0.4721], ["C", 0.8333, 0.5, 0.4721], ["C", 0.0, 0.8333, 0.4721], ["C", 0.0, 0.3333, 0.4721], ["Si", 0.1667, 0.6667, 0.4311], ["Si", 0.3333, 0.0, 0.4311], ["Si", 0.1667, 0.1667, 0.4311], ["Si", 0.3333, 0.5, 0.4311], ["Si", 0.5, 0.8333, 0.4311], ["Si", 0.5, 0.3333, 0.4311], ["Si", 0.6667, 0.6667, 0.4311], ["Si", 0.8333, 0.0, 0.4311], ["Si", 0.6667, 0.1667, 0.4311], ["Si", 0.8333, 0.5, 0.4311], ["Si", 0.0, 0.8333, 0.4311], ["Si", 0.0, 0.3333, 0.4311], ["C", 1.0, 0.5, 0.4175], ["C", 0.1667, 0.8333, 0.4175], ["C", 0.0, 0.0, 0.4175], ["C", 0.1667, 0.3333, 0.4175], ["C", 0.3333, 0.6667, 0.4175], ["C", 0.3333, 0.1667, 0.4175], ["C", 0.5, 0.5, 0.4175], ["C", 0.6667, 0.8333, 0.4175], ["C", 0.5, 1.0, 0.4175], ["C", 0.6667, 0.3333, 0.4175], ["C", 0.8333, 0.6667, 0.4175], ["C", 0.8333, 0.1667, 0.4175], ["Si", 1.0, 0.5, 0.3764], ["Si", 0.1667, 0.8333, 0.3764], ["Si", 0.0, 0.0, 0.3764], ["Si", 0.1667, 0.3333, 0.3764], ["Si", 0.3333, 0.6667, 0.3764], ["Si", 0.3333, 0.1667, 0.3764], ["Si", 0.5, 0.5, 0.3764], ["Si", 0.6667, 0.8333, 0.3764], ["Si", 0.5, 1.0, 0.3764], ["Si", 0.6667, 0.3333, 0.3764], ["Si", 0.8333, 0.6667, 0.3764], ["Si", 0.8333, 0.1667, 0.3764], ["C", 0.1667, 0.6667, 0.3627], ["C", 0.3333, 0.0, 0.3627], ["C", 0.1667, 0.1667, 0.3627], ["C", 0.3333, 0.5, 0.3627], ["C", 0.5, 0.8333, 0.3627], ["C", 0.5, 0.3333, 0.3627], ["C", 0.6667, 0.6667, 0.3627], ["C", 0.8333, 0.0, 0.3627], ["C", 0.6667, 0.1667, 0.3627], ["C", 0.8333, 0.5, 0.3627], ["C", 0.0, 0.8333, 0.3627], ["C", 0.0, 0.3333, 0.3627], ["H", 0.1667, 0.6667, 0.3395], ["H", 0.3333, 0.0, 0.3395], ["H", 0.1667, 0.1667, 0.3395], ["H", 0.3333, 0.5, 0.3395], ["H", 0.5, 0.8333, 0.3395], ["H", 0.5, 0.3333, 0.3395], ["H", 0.6667, 0.6667, 0.3395], ["H", 0.8333, 0.0, 0.3395], ["H", 0.6667, 0.1667, 0.3395], ["H", 0.8333, 0.5, 0.3395], ["H", 0.0, 0.8333, 0.3395], ["H", 0.0, 0.3333, 0.3395], ["Si", 0.0006, 0.5001, 0.9991], ["Si", 0.166, 0.8362, 0.0004], ["Si", 0.9934, 0.9954, 0.0004], ["Si", 0.166, 0.3295, 0.9988], ["Si", 0.3324, 0.6647, 0.9978], ["Si", 0.3311, 0.1646, 0.0011], ["Si", 0.5041, 0.499, 0.0001], ["Si", 0.6651, 0.8319, 0.9999], ["Si", 0.4973, 0.9991, 0.0007], ["Si", 0.6669, 0.3327, 0.0013], ["Si", 0.8343, 0.6638, 0.0008], ["Si", 0.8292, 0.1609, 0.9996], ["C", 0.1672, 0.6668, 0.0126], ["C", 0.3324, 0.9997, 0.0146], ["C", 0.1628, 0.1635, 0.0135], ["C", 0.3332, 0.4983, 0.0123], ["C", 0.4973, 0.8305, 0.013], ["C", 0.4993, 0.3315, 0.0142], ["C", 0.668, 0.6666, 0.0137], ["C", 0.83, 0.9974, 0.0143], ["C", 0.6656, 0.165, 0.0139], ["C", 0.8348, 0.4985, 0.0142], ["C", 0.9984, 0.8321, 0.0141], ["C", 0.9991, 0.3313, 0.0122], ["Si", 0.167, 0.6666, 0.0541], ["Si", 0.3332, 0.9999, 0.0551], ["Si", 0.1658, 0.1663, 0.0546], ["Si", 0.3331, 0.4999, 0.054], ["Si", 0.4991, 0.8324, 0.0543], ["Si", 0.4998, 0.3331, 0.055], ["Si", 0.6669, 0.6668, 0.0547], ["Si", 0.8327, 0.9996, 0.0548], ["Si", 0.6666, 0.1663, 0.0548], ["Si", 0.834, 0.4999, 0.0549], ["Si", 0.9997, 0.8332, 0.0549], ["Si", 0.9999, 0.333, 0.054], ["C", 0.1667, 0.5, 0.0682], ["C", 0.3333, 0.8333, 0.0682], ["C", 0.1667, 1.0, 0.0682], ["C", 0.3333, 0.3333, 0.0682], ["C", 0.5, 0.6667, 0.0682], ["C", 0.5, 0.1667, 0.0682], ["C", 0.6667, 0.5, 0.0682], ["C", 0.8333, 0.8333, 0.0682], ["C", 0.6667, 1.0, 0.0682], ["C", 0.8333, 0.3333, 0.0682], ["C", 0.0, 0.6667, 0.0682], ["C", 0.0, 0.1667, 0.0682], ["Si", 0.1667, 0.5, 0.1094], ["Si", 0.3333, 0.8333, 0.1094], ["Si", 0.1667, 1.0, 0.1094], ["Si", 0.3333, 0.3333, 0.1094], ["Si", 0.5, 0.6667, 0.1094], ["Si", 0.5, 0.1667, 0.1094], ["Si", 0.6667, 0.5, 0.1094], ["Si", 0.8333, 0.8333, 0.1094], ["Si", 0.6667, 1.0, 0.1094], ["Si", 0.8333, 0.3333, 0.1094], ["Si", 0.0, 0.6667, 0.1094], ["Si", 0.0, 0.1667, 0.1094], ["C", 0.1667, 0.6667, 0.1231], ["C", 0.3333, 0.0, 0.1231], ["C", 0.1667, 0.1667, 0.1231], ["C", 0.3333, 0.5, 0.1231], ["C", 0.5, 0.8333, 0.1231], ["C", 0.5, 0.3333, 0.1231], ["C", 0.6667, 0.6667, 0.1231], ["C", 0.8333, 0.0, 0.1231], ["C", 0.6667, 0.1667, 0.1231], ["C", 0.8333, 0.5, 0.1231], ["C", 0.0, 0.8333, 0.1231], ["C", 0.0, 0.3333, 0.1231], ["Si", 0.1667, 0.6667, 0.1641], ["Si", 0.3333, 0.0, 0.1641], ["Si", 0.1667, 0.1667, 0.1641], ["Si", 0.3333, 0.5, 0.1641], ["Si", 0.5, 0.8333, 0.1641], ["Si", 0.5, 0.3333, 0.1641], ["Si", 0.6667, 0.6667, 0.1641], ["Si", 0.8333, 0.0, 0.1641], ["Si", 0.6667, 0.1667, 0.1641], ["Si", 0.8333, 0.5, 0.1641], ["Si", 0.0, 0.8333, 0.1641], ["Si", 0.0, 0.3333, 0.1641], ["C", 1.0, 0.5, 0.1776], ["C", 0.1667, 0.8333, 0.1776], ["C", 0.0, 0.0, 0.1776], ["C", 0.1667, 0.3333, 0.1776], ["C", 0.3333, 0.6667, 0.1776], ["C", 0.3333, 0.1667, 0.1776], ["C", 0.5, 0.5, 0.1776], ["C", 0.6667, 0.8333, 0.1776], ["C", 0.5, 1.0, 0.1776], ["C", 0.6667, 0.3333, 0.1776], ["C", 0.8333, 0.6667, 0.1776], ["C", 0.8333, 0.1667, 0.1776], ["Si", 1.0, 0.5, 0.2187], ["Si", 0.1667, 0.8333, 0.2187], ["Si", 0.0, 0.0, 0.2187], ["Si", 0.1667, 0.3333, 0.2187], ["Si", 0.3333, 0.6667, 0.2187], ["Si", 0.3333, 0.1667, 0.2187], ["Si", 0.5, 0.5, 0.2187], ["Si", 0.6667, 0.8333, 0.2187], ["Si", 0.5, 1.0, 0.2187], ["Si", 0.6667, 0.3333, 0.2187], ["Si", 0.8333, 0.6667, 0.2187], ["Si", 0.8333, 0.1667, 0.2187], ["C", 0.1667, 0.6667, 0.2324], ["C", 0.3333, 0.0, 0.2324], ["C", 0.1667, 0.1667, 0.2324], ["C", 0.3333, 0.5, 0.2324], ["C", 0.5, 0.8333, 0.2324], ["C", 0.5, 0.3333, 0.2324], ["C", 0.6667, 0.6667, 0.2324], ["C", 0.8333, 0.0, 0.2324], ["C", 0.6667, 0.1667, 0.2324], ["C", 0.8333, 0.5, 0.2324], ["C", 0.0, 0.8333, 0.2324], ["C", 0.0, 0.3333, 0.2324], ["H", 0.1667, 0.6667, 0.2557], ["H", 0.3333, 0.0, 0.2557], ["H", 0.1667, 0.1667, 0.2557], ["H", 0.3333, 0.5, 0.2557], ["H", 0.5, 0.8333, 0.2557], ["H", 0.5, 0.3333, 0.2557], ["H", 0.6667, 0.6667, 0.2557], ["H", 0.8333, 0.0, 0.2557], ["H", 0.6667, 0.1667, 0.2557], ["H", 0.8333, 0.5, 0.2557], ["H", 0.0, 0.8333, 0.2557], ["H", 0.0, 0.3333, 0.2557], ["O", 0.9099, 0.5864, 0.8247], ["O", 0.1843, 0.7639, 0.8594], ["La", 0.7996, 0.1221, 0.7278], ["O", 0.8193, 0.1447, 0.9642], ["La", 0.3072, 0.4802, 0.7962], ["O", 0.1584, 0.5736, 0.81], ["O", 0.3283, 0.6591, 0.9615], ["O", 0.4361, 0.4114, 0.828], ["O", 0.1747, 0.3127, 0.6961], ["O", 0.5434, 0.0718, 0.696], ["O", 0.4285, 0.2102, 0.7455], ["O", 0.9117, 0.34, 0.6908], ["Y", 0.9886, 0.2073, 0.661], ["O", 0.4941, 0.009, 0.6312], ["O", 0.8372, 0.6563, 0.9652], ["La", 0.9865, 0.0581, 0.7968], ["O", 0.8207, 0.0096, 0.687], ["La", 0.4229, 0.2144, 0.7975], ["O", 0.6657, 0.3251, 0.6297], ["La", 0.9715, 0.3026, 0.928], ["O", 0.0094, 0.5112, 0.6322], ["O", 0.3372, 0.555, 0.8818], ["Y", 0.206, 0.1975, 0.7326], ["O", 0.3413, 0.674, 0.6337], ["O", 0.1334, 0.724, 0.7515], ["O", 0.3076, 0.5006, 0.7457], ["O", 0.1645, 0.9808, 0.7189], ["O", 0.6795, 0.8314, 0.6304], ["O", 0.8192, 0.166, 0.631], ["La", 0.6705, 0.382, 0.734], ["O", 0.0799, 0.2044, 0.9043], ["O", 0.7628, 0.7446, 0.8415], ["O", 0.5241, 0.8629, 0.8432], ["Y", 0.8137, 0.7972, 0.9338], ["O", 0.327, 0.1621, 0.9658], ["La", 0.9301, 0.7151, 0.8688], ["O", 0.2531, 0.0725, 0.8385], ["O", 0.6134, 0.3833, 0.6865], ["O", 0.5591, 0.6927, 0.7895], ["La", 0.5465, 0.6851, 0.7354], ["Y", 0.5737, 0.7174, 0.8648], ["O", 0.4236, 0.9525, 0.9081], ["Y", 0.9797, 0.7818, 0.7346], ["La", 0.393, 0.9702, 0.8575], ["O", 0.0154, 0.5333, 0.9013], ["La", 0.109, 0.5102, 0.7221], ["O", 0.6667, 0.8354, 0.9643], ["O", 0.8933, 0.3665, 0.7523], ["O", 0.3601, 0.2674, 0.9084], ["O", 0.2167, 0.2294, 0.7824], ["Y", 0.1448, 0.5379, 0.8594], ["O", 0.5172, 0.4997, 0.9648], ["La", 0.3665, 0.4806, 0.9314], ["O", 0.1672, 0.3226, 0.9627], ["Y", 0.1477, 0.0871, 0.933], ["O", 0.5751, 0.9155, 0.747], ["Y", 0.6333, 0.9814, 0.9329], ["O", 0.1697, 0.8572, 0.6314], ["O", 0.1718, 0.3473, 0.6317], ["O", 0.0936, 0.328, 0.8376], ["O", 0.0017, 0.504, 0.9632], ["O", 0.0345, 0.8763, 0.9105], ["La", 0.5005, 0.189, 0.9311], ["O", 0.6734, 0.3881, 0.7888], ["O", 0.7929, 0.1068, 0.7967], ["La", 0.565, 0.8962, 0.6655], ["O", 0.6682, 0.8361, 0.9045], ["O", 0.9727, 0.0778, 0.748], ["O", 0.3085, 0.7328, 0.6964], ["O", 0.4939, 0.0018, 0.9653], ["O", 0.8351, 0.648, 0.6314], ["Y", 0.4925, 0.1848, 0.6587], ["O", 0.3332, 0.184, 0.6318], ["La", 0.3653, 0.9461, 0.73], ["Y", 0.8246, 0.4603, 0.6623], ["O", 0.4023, 0.9692, 0.7985], ["O", 0.9778, 0.985, 0.9648], ["O", 0.1675, 0.8502, 0.9652], ["O", 0.7354, 0.6236, 0.7461], ["La", 0.8815, 0.3681, 0.8014], ["O", 0.9901, 0.0135, 0.6333], ["O", 0.7284, 0.2255, 0.9159], ["O", 0.9575, 0.825, 0.7844], ["Y", 0.7377, 0.6271, 0.799], ["O", 0.7525, 0.6019, 0.9054], ["O", 0.5182, 0.5032, 0.6294], ["La", 0.3758, 0.4854, 0.6634], ["Y", 0.1691, 0.7029, 0.6575], ["La", 0.1416, 0.7756, 0.8018], ["O", 0.6702, 0.339, 0.9659], ["La", 0.8406, 0.8147, 0.6628], ["O", 0.5879, 0.6972, 0.6866], ["Y", 0.8242, 0.4909, 0.934], ["La", 0.2486, 0.2665, 0.8623], ["O", 0.9707, 0.6551, 0.6917], ["Y", 0.5783, 0.9132, 0.796], ["La", 0.2123, 0.751, 0.9286]]}, "structure_after_r2scan": {"lattice_angstrom": [[9.228, 5.328, 0.0], [-9.228, 5.328, 0.0], [0.0, 0.0, 46.047]], "sites_fractional": [["Si", 0.0026, 0.5015, 0.5954], ["Si", 0.1679, 0.8416, 0.5955], ["Si", 0.9988, 0.0044, 0.5967], ["Si", 0.1677, 0.3364, 0.5954], ["Si", 0.3368, 0.6692, 0.5965], ["Si", 0.3327, 0.1717, 0.596], ["Si", 0.5057, 0.5015, 0.5939], ["Si", 0.6706, 0.8345, 0.5945], ["Si", 0.499, 0.0027, 0.595], ["Si", 0.6657, 0.3317, 0.5936], ["Si", 0.8343, 0.6629, 0.5951], ["Si", 0.8301, 0.1675, 0.5954], ["C", 0.1695, 0.671, 0.5829], ["C", 0.3338, 0.0045, 0.5817], ["C", 0.1658, 0.1686, 0.5822], ["C", 0.3358, 0.5028, 0.5822], ["C", 0.5015, 0.8351, 0.5825], ["C", 0.5004, 0.3336, 0.5807], ["C", 0.6706, 0.6684, 0.581], ["C", 0.834, 0.0028, 0.5815], ["C", 0.6652, 0.166, 0.5808], ["C", 0.835, 0.4987, 0.5813], ["C", 0.9988, 0.8358, 0.5826], ["C", 0.0004, 0.3348, 0.5819], ["Si", 0.1674, 0.6674, 0.5411], ["Si", 0.3334, 0.0011, 0.5407], ["Si", 0.1661, 0.1666, 0.5409], ["Si", 0.3336, 0.5006, 0.5408], ["Si", 0.5, 0.8334, 0.5409], ["Si", 0.4997, 0.3328, 0.5403], ["Si", 0.6678, 0.6671, 0.5403], ["Si", 0.8337, 0.0006, 0.5407], ["Si", 0.6662, 0.1661, 0.5403], ["Si", 0.8336, 0.4996, 0.5404], ["Si", 0.9995, 0.834, 0.541], ["Si", 0.9999, 0.3334, 0.5408], ["C", 0.1667, 0.5, 0.5269], ["C", 0.3333, 0.8333, 0.5269], ["C", 0.1667, 1.0, 0.5269], ["C", 0.3333, 0.3333, 0.5269], ["C", 0.5, 0.6667, 0.5269], ["C", 0.5, 0.1667, 0.5269], ["C", 0.6667, 0.5, 0.5269], ["C", 0.8333, 0.8333, 0.5269], ["C", 0.6667, 1.0, 0.5269], ["C", 0.8333, 0.3333, 0.5269], ["C", 0.0, 0.6667, 0.5269], ["C", 0.0, 0.1667, 0.5269], ["Si", 0.1667, 0.5, 0.4858], ["Si", 0.3333, 0.8333, 0.4858], ["Si", 0.1667, 1.0, 0.4858], ["Si", 0.3333, 0.3333, 0.4858], ["Si", 0.5, 0.6667, 0.4858], ["Si", 0.5, 0.1667, 0.4858], ["Si", 0.6667, 0.5, 0.4858], ["Si", 0.8333, 0.8333, 0.4858], ["Si", 0.6667, 1.0, 0.4858], ["Si", 0.8333, 0.3333, 0.4858], ["Si", 0.0, 0.6667, 0.4858], ["Si", 0.0, 0.1667, 0.4858], ["C", 0.1667, 0.6667, 0.4721], ["C", 0.3333, 0.0, 0.4721], ["C", 0.1667, 0.1667, 0.4721], ["C", 0.3333, 0.5, 0.4721], ["C", 0.5, 0.8333, 0.4721], ["C", 0.5, 0.3333, 0.4721], ["C", 0.6667, 0.6667, 0.4721], ["C", 0.8333, 0.0, 0.4721], ["C", 0.6667, 0.1667, 0.4721], ["C", 0.8333, 0.5, 0.4721], ["C", 0.0, 0.8333, 0.4721], ["C", 0.0, 0.3333, 0.4721], ["Si", 0.1667, 0.6667, 0.4311], ["Si", 0.3333, 0.0, 0.4311], ["Si", 0.1667, 0.1667, 0.4311], ["Si", 0.3333, 0.5, 0.4311], ["Si", 0.5, 0.8333, 0.4311], ["Si", 0.5, 0.3333, 0.4311], ["Si", 0.6667, 0.6667, 0.4311], ["Si", 0.8333, 0.0, 0.4311], ["Si", 0.6667, 0.1667, 0.4311], ["Si", 0.8333, 0.5, 0.4311], ["Si", 0.0, 0.8333, 0.4311], ["Si", 0.0, 0.3333, 0.4311], ["C", 1.0, 0.5, 0.4175], ["C", 0.1667, 0.8333, 0.4175], ["C", 0.0, 0.0, 0.4175], ["C", 0.1667, 0.3333, 0.4175], ["C", 0.3333, 0.6667, 0.4175], ["C", 0.3333, 0.1667, 0.4175], ["C", 0.5, 0.5, 0.4175], ["C", 0.6667, 0.8333, 0.4175], ["C", 0.5, 1.0, 0.4175], ["C", 0.6667, 0.3333, 0.4175], ["C", 0.8333, 0.6667, 0.4175], ["C", 0.8333, 0.1667, 0.4175], ["Si", 1.0, 0.5, 0.3764], ["Si", 0.1667, 0.8333, 0.3764], ["Si", 0.0, 0.0, 0.3764], ["Si", 0.1667, 0.3333, 0.3764], ["Si", 0.3333, 0.6667, 0.3764], ["Si", 0.3333, 0.1667, 0.3764], ["Si", 0.5, 0.5, 0.3764], ["Si", 0.6667, 0.8333, 0.3764], ["Si", 0.5, 1.0, 0.3764], ["Si", 0.6667, 0.3333, 0.3764], ["Si", 0.8333, 0.6667, 0.3764], ["Si", 0.8333, 0.1667, 0.3764], ["C", 0.1667, 0.6667, 0.3627], ["C", 0.3333, 0.0, 0.3627], ["C", 0.1667, 0.1667, 0.3627], ["C", 0.3333, 0.5, 0.3627], ["C", 0.5, 0.8333, 0.3627], ["C", 0.5, 0.3333, 0.3627], ["C", 0.6667, 0.6667, 0.3627], ["C", 0.8333, 0.0, 0.3627], ["C", 0.6667, 0.1667, 0.3627], ["C", 0.8333, 0.5, 0.3627], ["C", 0.0, 0.8333, 0.3627], ["C", 0.0, 0.3333, 0.3627], ["H", 0.1667, 0.6667, 0.3395], ["H", 0.3333, 0.0, 0.3395], ["H", 0.1667, 0.1667, 0.3395], ["H", 0.3333, 0.5, 0.3395], ["H", 0.5, 0.8333, 0.3395], ["H", 0.5, 0.3333, 0.3395], ["H", 0.6667, 0.6667, 0.3395], ["H", 0.8333, 0.0, 0.3395], ["H", 0.6667, 0.1667, 0.3395], ["H", 0.8333, 0.5, 0.3395], ["H", 0.0, 0.8333, 0.3395], ["H", 0.0, 0.3333, 0.3395], ["Si", 0.0, 0.4997, 0.9989], ["Si", 0.1653, 0.836, 0.0004], ["Si", 0.993, 0.9949, 0.0002], ["Si", 0.1653, 0.3286, 0.9986], ["Si", 0.3323, 0.6645, 0.9979], ["Si", 0.3307, 0.1643, 0.001], ["Si", 0.5041, 0.4987, 0.9999], ["Si", 0.6649, 0.8313, 0.9999], ["Si", 0.4967, 0.9983, 0.0007], ["Si", 0.666, 0.3319, 0.0012], ["Si", 0.8337, 0.6634, 0.0007], ["Si", 0.8284, 0.1602, 0.9996], ["C", 0.1667, 0.6665, 0.0123], ["C", 0.332, 0.9993, 0.0144], ["C", 0.1625, 0.163, 0.0132], ["C", 0.333, 0.4977, 0.0119], ["C", 0.4973, 0.8302, 0.0128], ["C", 0.4988, 0.3313, 0.014], ["C", 0.6675, 0.666, 0.0135], ["C", 0.83, 0.9972, 0.0141], ["C", 0.6652, 0.1646, 0.0137], ["C", 0.8341, 0.4979, 0.0139], ["C", 0.9978, 0.8316, 0.0139], ["C", 0.9986, 0.3309, 0.0118], ["Si", 0.1669, 0.6666, 0.0541], ["Si", 0.3331, 0.9999, 0.055], ["Si", 0.1656, 0.166, 0.0545], ["Si", 0.3331, 0.4996, 0.0539], ["Si", 0.4991, 0.8323, 0.0543], ["Si", 0.4997, 0.3329, 0.0548], ["Si", 0.6669, 0.6667, 0.0546], ["Si", 0.8326, 0.9994, 0.0548], ["Si", 0.6665, 0.1661, 0.0547], ["Si", 0.8338, 0.4997, 0.0548], ["Si", 0.9995, 0.8331, 0.0548], ["Si", 0.9997, 0.3328, 0.0539], ["C", 0.1667, 0.5, 0.0682], ["C", 0.3333, 0.8333, 0.0682], ["C", 0.1667, 1.0, 0.0682], ["C", 0.3333, 0.3333, 0.0682], ["C", 0.5, 0.6667, 0.0682], ["C", 0.5, 0.1667, 0.0682], ["C", 0.6667, 0.5, 0.0682], ["C", 0.8333, 0.8333, 0.0682], ["C", 0.6667, 1.0, 0.0682], ["C", 0.8333, 0.3333, 0.0682], ["C", 0.0, 0.6667, 0.0682], ["C", 0.0, 0.1667, 0.0682], ["Si", 0.1667, 0.5, 0.1094], ["Si", 0.3333, 0.8333, 0.1094], ["Si", 0.1667, 1.0, 0.1094], ["Si", 0.3333, 0.3333, 0.1094], ["Si", 0.5, 0.6667, 0.1094], ["Si", 0.5, 0.1667, 0.1094], ["Si", 0.6667, 0.5, 0.1094], ["Si", 0.8333, 0.8333, 0.1094], ["Si", 0.6667, 1.0, 0.1094], ["Si", 0.8333, 0.3333, 0.1094], ["Si", 0.0, 0.6667, 0.1094], ["Si", 0.0, 0.1667, 0.1094], ["C", 0.1667, 0.6667, 0.1231], ["C", 0.3333, 0.0, 0.1231], ["C", 0.1667, 0.1667, 0.1231], ["C", 0.3333, 0.5, 0.1231], ["C", 0.5, 0.8333, 0.1231], ["C", 0.5, 0.3333, 0.1231], ["C", 0.6667, 0.6667, 0.1231], ["C", 0.8333, 0.0, 0.1231], ["C", 0.6667, 0.1667, 0.1231], ["C", 0.8333, 0.5, 0.1231], ["C", 0.0, 0.8333, 0.1231], ["C", 0.0, 0.3333, 0.1231], ["Si", 0.1667, 0.6667, 0.1641], ["Si", 0.3333, 0.0, 0.1641], ["Si", 0.1667, 0.1667, 0.1641], ["Si", 0.3333, 0.5, 0.1641], ["Si", 0.5, 0.8333, 0.1641], ["Si", 0.5, 0.3333, 0.1641], ["Si", 0.6667, 0.6667, 0.1641], ["Si", 0.8333, 0.0, 0.1641], ["Si", 0.6667, 0.1667, 0.1641], ["Si", 0.8333, 0.5, 0.1641], ["Si", 0.0, 0.8333, 0.1641], ["Si", 0.0, 0.3333, 0.1641], ["C", 1.0, 0.5, 0.1776], ["C", 0.1667, 0.8333, 0.1776], ["C", 0.0, 0.0, 0.1776], ["C", 0.1667, 0.3333, 0.1776], ["C", 0.3333, 0.6667, 0.1776], ["C", 0.3333, 0.1667, 0.1776], ["C", 0.5, 0.5, 0.1776], ["C", 0.6667, 0.8333, 0.1776], ["C", 0.5, 1.0, 0.1776], ["C", 0.6667, 0.3333, 0.1776], ["C", 0.8333, 0.6667, 0.1776], ["C", 0.8333, 0.1667, 0.1776], ["Si", 1.0, 0.5, 0.2187], ["Si", 0.1667, 0.8333, 0.2187], ["Si", 0.0, 0.0, 0.2187], ["Si", 0.1667, 0.3333, 0.2187], ["Si", 0.3333, 0.6667, 0.2187], ["Si", 0.3333, 0.1667, 0.2187], ["Si", 0.5, 0.5, 0.2187], ["Si", 0.6667, 0.8333, 0.2187], ["Si", 0.5, 1.0, 0.2187], ["Si", 0.6667, 0.3333, 0.2187], ["Si", 0.8333, 0.6667, 0.2187], ["Si", 0.8333, 0.1667, 0.2187], ["C", 0.1667, 0.6667, 0.2324], ["C", 0.3333, 0.0, 0.2324], ["C", 0.1667, 0.1667, 0.2324], ["C", 0.3333, 0.5, 0.2324], ["C", 0.5, 0.8333, 0.2324], ["C", 0.5, 0.3333, 0.2324], ["C", 0.6667, 0.6667, 0.2324], ["C", 0.8333, 0.0, 0.2324], ["C", 0.6667, 0.1667, 0.2324], ["C", 0.8333, 0.5, 0.2324], ["C", 0.0, 0.8333, 0.2324], ["C", 0.0, 0.3333, 0.2324], ["H", 0.1667, 0.6667, 0.2557], ["H", 0.3333, 0.0, 0.2557], ["H", 0.1667, 0.1667, 0.2557], ["H", 0.3333, 0.5, 0.2557], ["H", 0.5, 0.8333, 0.2557], ["H", 0.5, 0.3333, 0.2557], ["H", 0.6667, 0.6667, 0.2557], ["H", 0.8333, 0.0, 0.2557], ["H", 0.6667, 0.1667, 0.2557], ["H", 0.8333, 0.5, 0.2557], ["H", 0.0, 0.8333, 0.2557], ["H", 0.0, 0.3333, 0.2557], ["O", 0.9116, 0.5824, 0.8243], ["O", 0.1869, 0.7581, 0.8583], ["La", 0.8006, 0.1163, 0.7273], ["O", 0.8174, 0.1437, 0.9639], ["La", 0.3113, 0.476, 0.7965], ["O", 0.1612, 0.5689, 0.8094], ["O", 0.3284, 0.6588, 0.9613], ["O", 0.4443, 0.4095, 0.8272], ["O", 0.1736, 0.3051, 0.6955], ["O", 0.5408, 0.0662, 0.696], ["O", 0.4331, 0.2096, 0.7454], ["O", 0.9128, 0.3371, 0.6904], ["Y", 0.9874, 0.2003, 0.6604], ["O", 0.4949, 0.0071, 0.631], ["O", 0.8373, 0.6558, 0.965], ["La", 0.9863, 0.0533, 0.7964], ["O", 0.817, 0.0043, 0.6867], ["La", 0.4274, 0.209, 0.7974], ["O", 0.6638, 0.323, 0.6293], ["La", 0.9691, 0.3015, 0.9285], ["O", 0.0089, 0.5092, 0.6317], ["O", 0.3416, 0.5498, 0.8804], ["Y", 0.2101, 0.1974, 0.733], ["O", 0.34, 0.6723, 0.6333], ["O", 0.1349, 0.7186, 0.7512], ["O", 0.3076, 0.4876, 0.7454], ["O", 0.1676, 0.9784, 0.7204], ["O", 0.6778, 0.8303, 0.6301], ["O", 0.8239, 0.1706, 0.6306], ["La", 0.6745, 0.3781, 0.7332], ["O", 0.0841, 0.2106, 0.9036], ["O", 0.7689, 0.7453, 0.841], ["O", 0.5228, 0.8529, 0.8421], ["Y", 0.8145, 0.7972, 0.9342], ["O", 0.3264, 0.1631, 0.9654], ["La", 0.9344, 0.7141, 0.8693], ["O", 0.2664, 0.0724, 0.8389], ["O", 0.6148, 0.3788, 0.6863], ["O", 0.5615, 0.6871, 0.7887], ["La", 0.5473, 0.6758, 0.7348], ["Y", 0.5798, 0.7152, 0.865], ["O", 0.4229, 0.9473, 0.9081], ["Y", 0.9829, 0.7772, 0.7344], ["La", 0.3981, 0.9632, 0.8586], ["O", 0.0169, 0.5315, 0.9007], ["La", 0.1104, 0.505, 0.7216], ["O", 0.6663, 0.8332, 0.9641], ["O", 0.8976, 0.3624, 0.7522], ["O", 0.3631, 0.2672, 0.9078], ["O", 0.2203, 0.2228, 0.783], ["Y", 0.1471, 0.5324, 0.8595], ["O", 0.5192, 0.5009, 0.9643], ["La", 0.3665, 0.4798, 0.932], ["O", 0.1657, 0.3202, 0.9622], ["Y", 0.1473, 0.0906, 0.9332], ["O", 0.5775, 0.9079, 0.7462], ["Y", 0.6335, 0.9788, 0.9337], ["O", 0.1704, 0.8551, 0.6311], ["O", 0.1694, 0.3436, 0.6312], ["O", 0.0994, 0.3243, 0.8366], ["O", 0.0009, 0.5038, 0.9627], ["O", 0.0342, 0.88, 0.9097], ["La", 0.4987, 0.1849, 0.9318], ["O", 0.677, 0.3816, 0.7888], ["O", 0.7915, 0.1009, 0.7963], ["La", 0.5565, 0.8861, 0.6652], ["O", 0.6692, 0.8361, 0.9042], ["O", 0.9764, 0.0785, 0.7481], ["O", 0.3062, 0.7278, 0.6961], ["O", 0.4927, 0.9997, 0.9651], ["O", 0.8363, 0.6463, 0.6309], ["Y", 0.4919, 0.1803, 0.6582], ["O", 0.3358, 0.1845, 0.6314], ["La", 0.3677, 0.9414, 0.7308], ["Y", 0.8245, 0.4554, 0.6615], ["O", 0.4041, 0.9629, 0.7956], ["O", 0.9773, 0.9845, 0.9644], ["O", 0.1653, 0.8504, 0.965], ["O", 0.7378, 0.6175, 0.746], ["La", 0.8859, 0.3642, 0.801], ["O", 0.9886, 0.0097, 0.6327], ["O", 0.727, 0.2248, 0.9148], ["O", 0.9595, 0.8211, 0.7841], ["Y", 0.74, 0.621, 0.7993], ["O", 0.756, 0.6039, 0.9048], ["O", 0.5198, 0.5028, 0.6289], ["La", 0.3736, 0.4767, 0.6622], ["Y", 0.1662, 0.6995, 0.6569], ["La", 0.1442, 0.7712, 0.8018], ["O", 0.6691, 0.3368, 0.9655], ["La", 0.837, 0.8088, 0.6619], ["O", 0.5844, 0.6889, 0.6863], ["Y", 0.822, 0.4896, 0.9343], ["La", 0.2555, 0.2654, 0.8624], ["O", 0.9694, 0.6508, 0.6915], ["Y", 0.579, 0.906, 0.7954], ["La", 0.2108, 0.7481, 0.93]]}, "definitions": "The barrier for holes is the channel's valence edge less the insulator's, and that for electrons is the insulator's conduction edge less the channel's. By our own rule, the glass's valence edge passes over one filled level for every 20 anions, which in oxides usually puts it 0.2 to 0.7 eV under the highest, and with nitrogen can put it further. Its conduction edge passes over up to as many empty levels that are spread over fewer than ten atoms.", "notes_on_the_results": {"caveats": ["Half or more of this design's stacks partly crystallised, so its mean barriers aren't those of a wholly amorphous insulator."]}, "run_times": ["r²SCAN and HSE06 on the channel's crystal (8 atoms): 8 s on 16 vCPUs (Intel Xeon).", "melt, quench and vibrations of the glass with PET-MAD, 6 runs (95 atoms): 1,026 to 1,241 s each on 4 vCPUs (AMD EPYC, Intel Xeon).", "r²SCAN relaxation of the glass in the DFT code, 6 runs (95 atoms): 117 to 526 s each on 16 vCPUs (AMD EPYC).", "levels of the glass in the DFT code, once with HSE06 and twice with dielectric-dependent PBE0, 6 runs (95 atoms): 269 to 451 s each on 16 vCPUs (AMD EPYC).", "melt and quench of the insulator on the channel with PET-MAD, 10 runs (265 atoms): 1,168 to 1,535 s each on 16 vCPUs (AMD EPYC).", "r²SCAN relaxation of the stack in the DFT code, 10 runs (361 atoms): 256 to 738 s each on 16 vCPUs (AMD EPYC, Intel Xeon)."]}